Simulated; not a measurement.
{"formula": "Sr3Pd", "space_group": "Cmcm", "property": "orbital make-up of the electronic states", "method": {"name": "r²SCAN+rVV10, with Löwdin's projections of the states", "program": "our DFT code", "known_error": "In our tests on 61 crystals, our DFT code and VASP agreed within 0.05 eV on a centre and 1 point on a share nine times in ten, but another choice of orbitals often changes a share by 10 to 60% of itself, and typically moves a centre by 0.1 eV, or by 0.3 for an early metal's d and 0.7 for a metal's p."}, "notes": ["Our DFT code projects the states on free atoms' orbitals, made orthogonal by Löwdin's method, and our own script averages over energy, so counts and shares are approximate.", "A shell's centre is the mean energy of the middle 80% of its filled states, over all its element's atoms, and its marks are the means around their 10% and 90% points. Its count includes its share of the bonds, so a formally empty shell has one too.", "Energies are from the Fermi level, and states are counted down to −12 eV. A shell may have gaps between its marks, so its centre is a mean and needn't be a level. Weight in a distant band can pull a mark far out, and the centre too.", "Densities of states are of both spins, and are converged to about 5%, except beside narrow peaks and in dips. Those at the Fermi level are averaged over about 0.1 eV, so beside a steep edge they take in its tail.", "The rest of the states lies in shells that aren't named, such as most elements' outer s, or in no orbital, as between the atoms. Most metals' empty p shells aren't projected on, so their neighbours' counts and shares take in part of that weight.", "The empty d shell of Sr is projected on for the shares, and not for the counts.", "The d shell of Sr is wide enough to take in part of the neighbours' states, so its weight at the Fermi level can be too high."], "structure": {"cell": {"a": 4.27, "b": 14.028, "c": 10.342}, "sites": [["Sr", "4c", 0, 0.0866, 0.25], ["Sr", "8f", 0, 0.3524, 0.071], ["Pd", "4c", 0, 0.7442, 0.25]], "relaxed_in": "r²SCAN+rVV10", "starting_structure": "a calculated one from the Open Quantum Materials Database"}, "values": {"filled_shells": {"Pd 4d": {"electrons_per_atom": 9.7, "centre_eV": -2.83, "lower_mark_eV": -3.0, "upper_mark_eV": -2.7}}, "states_at_the_fermi_level_per_eV_per_atom": 0.46, "mean_states_per_eV_per_atom_in_ranges_from_the_fermi_level": {"−1.5 to 0 eV": 0.54, "−0.3 to 0 eV": 0.47, "0 to 0.3 eV": 0.72, "0 to 1.5 eV": 1.16}, "shares_at_the_fermi_level_percent": {"Sr 4d": 72, "Pd 4d": 3, "the rest": 25}, "states_at_the_fermi_level_per_eV_per_atom_of_its_element": {"Sr 4d": 0.44, "Pd 4d": 0.055}}, "ground_state": {"method": "r²SCAN+rVV10", "program": "our DFT code", "energy_above_hull_meV_per_atom": 14, "magnetic_order": "none"}, "notes_on_the_results": {"notes": ["Within 1.5 eV of the Fermi level the density of states, per eV and atom and averaged over about 0.1 eV, is highest (1.55) at +0.75 eV. Within 1.5 eV of the Fermi level it is lowest (0.34) at the lower end of that range."]}, "run_times": {"this_property": ["Our DFT code, r²SCAN+rVV10 single point with density of states, 2 runs (8 atoms, 324 k-points, 1,792-point k-mesh for the density of states): 37 to 41 s each on 16 vCPUs (AMD EPYC).", "Of these, the runs added for the analysis of the shells (methods run: r²SCAN+rVV10) used 11 vCPU-minutes.", "Of these, the runs added for the analysis of the Fermi level (methods run: r²SCAN+rVV10) used 9.9 vCPU-minutes.", "A calculation may also rest on runs that weren't added for it."]}}